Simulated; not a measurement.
{"material": "amorphous WO₃", "defect": "Mn in place of W", "method": "These results are calculated by density functional theory, in the hybrid HSE06 unless a key names another functional. The film is modelled by 6 periodic cells, with no surface, which were chosen from 7 for a low energy and a wide gap. First the learned potential PET-MAD-S 1.6 quenched them from the melt at about 70 K/ps, with springs to keep hot anions from pairing. r²SCAN then aged each by keeping whichever of over 100 local disturbances lowered it, and r²SCAN+rVV10 relaxed it to zero stress. Plain r²SCAN then relaxed its atoms once more. Each site is a random W atom of a cell. The film only relaxes about the defect, and isn't melted or annealed with it, so an impurity that was there during growth may be bonded otherwise. Our plane-wave PAW DFT code relaxed each charge at fixed volume and spin, first in r²SCAN (500 eV) from distorted starts and from the neighbouring charges' structures, and then in HSE06 (450 eV) from the best of those, at Γ. Spin–orbit coupling and zero-point motion are left out. Charged cells have Kumagai and Oba's correction, and vertical levels that of Gake et al., both in our own code, with the film's dielectric constants from perturbation theory in r²SCAN, at Γ in one to three of its cells.", "known_error": "In our tests, mostly on vacancies, H and main-group guests in oxides and nitrides, a site's thermodynamic level in HSE06 moved by 0.05 eV in VASP at the same structures (root mean square), by 0.2 in a cell four times as large, and by 0.2 with 60% more starts, which moved a mean of six sites by 0.1. Most hardly moved, and a few by 1 eV or more. Those starts moved HSE06's vertical levels by 0.4 eV, and formation energies in both HSE06 and r²SCAN by 0.2, apart from two sites in Si₃N₄. Where we compared them, HSE06's gaps of such cells lay from about 1.5 eV under measured ones (SiO₂ and AlN) to about 1 over (Nb₂O₅), so whether a level near an edge is in a real film's gap isn't settled.", "check_against_measurements": "In HSE06, eleven vertical levels in amorphous oxides were 0.9 eV from measured absorption, photoemission and detrapping energies (root mean square), which misses our bar of 0.6, though an absorption also has the attraction that these leave out. The error in a change was 1.2 eV, against 2.1 for predicting none. HSE06's thermodynamic levels in two silicate glasses failed against redox potentials in melts: under 80% of pairs were in order, and changes were worse than predicting none. A melt compensates each charge and these cells don't, and the errors follow the defect's charge, by about 1 eV for each unit.", "definitions": "A level is the Fermi level at which two relaxed charges are equal in energy, whatever barrier lies between them. A vertical level keeps the atoms of its first charge, and has no attraction between electron and hole. Each method's edges are its own highest filled and lowest empty levels of the same cell with nothing added. They can be tail states, and they and the film's own traps can lie on the miscoordinated atoms that a fast quench leaves. U is the level at which a charge gains an electron less that at which it loses one. It is given only at sites where every carrier is on or beside the defect, and the spin on the Mn changes in both steps with no bond between anions made or broken, so its mean needn't be the difference of the mean levels. A carrier counts as spread if under about half of it lies in a sphere of 15 atoms' volume. So small a cell can't hold a shallow, hydrogen-like state. A state with no unpaired electron is spin-restricted. Each method has its own state of each charge, which is the lowest that it found, except that one with a spread carrier has to be 0.7 eV lower to count, and one with a carrier trapped elsewhere 0.5 eV. Charges that weren't tried can be lower, as the film itself can trap further carriers. A bond is any contact within 0.45 Å of the covalent radii's sum that no third atom bridges at over 80°. Formation energies have the Fermi level at the method's own valence edge, and exchange atoms with δ-Mn and bcc W. They leave out what the glass itself gained, where undoing the defect shows a gain. If the Mn held all the change, its formal valence would be the charge plus 6. An atom's spin or share is that in its Voronoi cell.", "charges_tried": ["0", "−1", "−2", "−3", "−4"], "site": "1 of 6", "place_angstrom": [5.77, 1.7, 3.2], "bonds_of_the_W_that_was_there_in_r2scan": "O at 1.77, O at 1.81, O at 1.87, O at 1.96, O at 2.06, O at 2.08 Å", "the_host_cells_atoms_by_number_of_bonds_in_r2scan": {"O": {"1": 15, "2": 64, "3": 2}, "W": {"4": 1, "5": 11, "6": 15}}, "structure_before_relaxing_made_from_the_r2scan_host": {"lattice_angstrom": [[7.698, -0.561, 0.898], [-0.561, 14.321, 0.004], [0.907, 0.011, 14.801]], "positions_angstrom": {"O1": [1.35, 9.5, 7.92], "O2": [3.73, 1.76, 2.95], "O3": [6.06, 6.35, 1.94], "O4": [3.58, 9.76, 12.14], "O5": [6.29, 10.19, 11.89], "O6": [10.1, 3.61, 9.81], "O7": [5.3, 1.0, 10.21], "O8": [7.81, 2.11, 10.06], "O9": [10.26, 9.09, 4.66], "O10": [-0.92, -0.09, 4.93], "O11": [8.85, 5.37, 15.01], "O12": [6.98, 7.35, 10.54], "O13": [1.47, 10.93, 5.85], "O14": [10.16, 1.88, 11.82], "O15": [6.04, 0.47, 13.98], "O16": [12.64, 7.96, 5.04], "O17": [3.41, 7.59, 2.33], "O18": [2.94, 11.73, 7.85], "O19": [9.33, 4.67, 7.25], "O20": [7.71, 2.51, 12.82], "O21": [6.68, 5.74, 7.9], "O22": [13.32, 10.51, 4.89], "O23": [8.38, 12.3, 5.19], "O24": [4.68, 11.65, 13.75], "O25": [2.79, 12.42, 12.19], "O26": [9.25, 10.91, 2.98], "O27": [7.54, -0.59, 10.08], "O28": [14.45, 11.84, 2.8], "O29": [15.32, 9.04, 5.65], "O30": [7.5, 1.92, 3.49], "O31": [13.77, 7.51, 7.34], "O32": [2.96, 8.09, 13.92], "O33": [8.05, 4.69, 2.91], "O34": [3.86, 0.63, 12.33], "O35": [0.86, 11.74, 9.44], "O36": [11.8, 11.4, 2.44], "O37": [4.53, 11.26, 10.05], "O38": [1.59, 0.71, 1.72], "O39": [5.66, 7.35, 14.58], "O40": [6.41, 5.96, 4.95], "O41": [5.16, 14.16, 3.34], "O42": [6.26, 4.53, 14.89], "O43": [10.97, 11.66, 4.98], "O44": [2.15, 10.61, 14.28], "O45": [1.21, 7.3, 3.85], "O46": [2.71, 8.28, 6.01], "O47": [2.48, 6.06, 0.59], "O48": [1.61, 8.01, 11.43], "O49": [3.02, 2.79, 6.29], "O50": [3.92, 9.3, 8.51], "O51": [3.57, -0.01, 6.26], "O52": [0.04, 13.15, 12.0], "O53": [5.75, 1.41, 7.74], "O54": [0.39, 8.53, 13.76], "O55": [9.5, 4.7, 12.18], "O56": [-0.97, 11.02, 7.58], "O57": [8.79, 0.45, 14.3], "O58": [4.68, 4.62, 6.33], "O59": [1.46, 1.26, 4.37], "O60": [5.32, 12.97, 8.17], "O61": [3.41, 4.15, 13.48], "O62": [2.15, 3.82, 3.98], "O63": [4.08, 6.82, 7.68], "O64": [5.48, 3.75, 3.25], "O65": [5.77, 1.68, 1.38], "O66": [7.61, 4.64, 10.55], "O67": [0.95, 3.47, 14.45], "O68": [15.32, 14.36, 8.68], "O69": [1.82, 7.13, 9.02], "O70": [3.18, 13.22, 14.75], "O71": [7.22, 6.05, 12.89], "O72": [12.82, 10.08, 7.37], "O73": [0.56, 13.01, 6.88], "O74": [9.86, 2.79, 2.2], "O75": [5.25, 1.82, 5.08], "O76": [3.35, 1.48, 8.54], "O77": [2.06, 13.84, 10.21], "O78": [3.59, 6.15, 4.65], "O79": [10.97, 9.08, 1.63], "O80": [5.22, 13.01, 11.88], "O81": [1.01, 10.56, 11.9], "W82": [2.88, 4.51, 5.45], "W83": [3.47, 1.08, 10.26], "W84": [5.54, 6.21, 6.75], "W85": [8.1, 6.28, 11.2], "W86": [1.76, 9.12, 12.82], "W87": [7.0, 0.78, 9.23], "W88": [1.99, 2.05, 2.68], "W89": [13.01, 11.81, 3.7], "W90": [4.63, 11.38, 8.18], "W91": [3.36, 11.4, 15.31], "W92": [4.3, 1.49, 6.63], "W93": [13.62, 8.93, 6.13], "W94": [6.47, 5.24, 3.3], "W95": [7.61, 1.66, 14.37], "W96": [0.75, 11.34, 7.63], "W97": [2.8, 7.82, 4.11], "W98": [1.26, 12.29, 11.23], "W99": [4.83, 11.04, 11.89], "W100": [2.71, 8.23, 7.85], "W101": [3.22, 7.78, 0.5], "W102": [7.18, 5.96, 14.72], "W103": [0.7, -0.03, 5.43], "W104": [4.22, 13.72, 13.23], "W105": [9.05, 3.36, 11.13], "W106": [2.44, 4.53, 14.81], "W107": [9.48, 10.79, 4.98], "Mn108": [5.77, 1.7, 3.2]}}, "gap_in_hse06_ev": 3.86, "gap_in_r2scan_ev": 2.8, "levels": [{"charges": "0/−1", "above_valence_edge_in_hse06_ev": 2.26, "below_conduction_edge_in_hse06_ev": 1.6, "above_valence_edge_in_r2scan_ev": 1.16}, {"charges": "−1/−2", "above_valence_edge_in_hse06_ev": 1.76, "below_conduction_edge_in_hse06_ev": 2.09, "above_valence_edge_in_r2scan_ev": 1.11}, {"charges": "−2/−3", "above_valence_edge_in_hse06_ev": 2.17, "below_conduction_edge_in_hse06_ev": 1.68, "above_valence_edge_in_r2scan_ev": 1.96}, {"charges": "−3/−4", "above_valence_edge_in_hse06_ev": 3.42, "below_conduction_edge_in_hse06_ev": 0.43, "above_valence_edge_in_r2scan_ev": 2.99}, {"charges": "0/−2", "above_valence_edge_in_hse06_ev": 2.01, "below_conduction_edge_in_hse06_ev": 1.85, "above_valence_edge_in_r2scan_ev": 1.14}], "vertical_levels": [{"from_charge": "0", "to_charge": "−1", "above_valence_edge_in_hse06_ev": 3.86, "below_conduction_edge_in_hse06_ev": -0.01, "notes_on_hse06": ["Here it lies within the conduction band."]}, {"from_charge": "−1", "to_charge": "0", "above_valence_edge_in_hse06_ev": 0.18, "below_conduction_edge_in_hse06_ev": 3.68}, {"from_charge": "−1", "to_charge": "−2", "above_valence_edge_in_hse06_ev": 3.56, "below_conduction_edge_in_hse06_ev": 0.29}, {"from_charge": "−2", "to_charge": "−1", "above_valence_edge_in_hse06_ev": 0.25, "below_conduction_edge_in_hse06_ev": 3.61}, {"from_charge": "−3", "to_charge": "−2", "above_valence_edge_in_hse06_ev": 0.43, "below_conduction_edge_in_hse06_ev": 3.42}, {"from_charge": "−4", "to_charge": "−3", "above_valence_edge_in_hse06_ev": 1.92, "below_conduction_edge_in_hse06_ev": 1.93}], "u_by_charge_in_hse06_ev": {"−2": 0.41, "−3": 1.25}, "states_in_hse06": [{"charge": "0", "unpaired_electrons": 3, "carriers": "on or beside the defect", "lowest_of_the_charges_tried_at_fermi_levels": "below 2.01 eV", "formation_energy_in_r2scan_ev": 5.07, "bonds_of_the_added_Mn": "O at 1.76, O at 1.79, O at 1.84, O at 1.93, O at 1.96, O at 2.02 Å", "new_bonds_between_anions": ["O2–O75 at 1.41 Å"], "atoms_with_most_spin": [{"atom": "Mn108", "spin": 2.85}], "other_minima": [{"uncorrected_energy_over_this_in_hse06_ev": 0.84, "unpaired_electrons": 1}, {"uncorrected_energy_over_this_in_hse06_ev": 0.94, "unpaired_electrons": 3}, {"uncorrected_energy_over_this_in_hse06_ev": 1.15, "unpaired_electrons": 1}], "unpaired_electrons_tried_in_either_method": [1, 3], "starts": {"HSE06": 6, "r²SCAN": 21}, "largest_force_ev_per_angstrom": 0.023, "relaxed_positions_of_atoms_that_moved_over_0.15_angstrom": {"O2": [4.21, 1.45, 3.94], "O3": [6.05, 6.18, 1.97], "O6": [9.93, 3.54, 9.88], "O8": [7.66, 2.13, 10.1], "O17": [3.16, 7.6, 2.33], "O19": [9.39, 4.6, 7.11], "O28": [14.54, 11.63, 2.61], "O30": [7.72, 1.76, 3.24], "O38": [2.42, 0.9, 2.01], "O39": [5.75, 7.4, 14.78], "O41": [5.41, 14.1, 3.13], "O45": [1.13, 7.38, 4.1], "O47": [2.54, 6.07, 0.44], "O51": [3.29, -0.01, 6.34], "O56": [-0.92, 10.83, 7.59], "O57": [8.63, 0.41, 14.56], "O62": [2.46, 3.71, 3.86], "O64": [5.65, 3.56, 3.3], "O65": [5.58, 1.69, 1.37], "O75": [5.1, 1.58, 5.02], "W82": [3.02, 4.55, 5.38], "W88": [1.74, 2.28, 2.69], "W89": [13.14, 11.82, 3.55], "W92": [4.07, 1.42, 6.84], "W93": [13.61, 9.01, 6.0], "W94": [6.53, 5.1, 3.32], "W95": [7.52, 1.67, 14.54], "W105": [8.91, 3.34, 11.21]}}, {"charge": "−1", "unpaired_electrons": 2, "carriers": "on or beside the defect", "formation_energy_in_r2scan_ev": 6.24, "correction_included_in_hse06_ev": 0.15, "bonds_of_the_added_Mn": "O at 1.71, O at 1.77, O at 1.83, O at 1.97, O at 2.00, O at 2.01 Å", "atoms_with_most_spin": [{"atom": "Mn108", "spin": 2.69}, {"atom": "O30", "spin": -0.72, "from_the_added_atom_angstrom": 1.7, "bonds": "Mn at 1.71, W at 2.64 Å"}, {"atom": "O38", "spin": -0.12, "from_the_added_atom_angstrom": 3.4, "bonds": "W at 1.71 Å"}], "other_minima": [{"uncorrected_energy_over_this_in_hse06_ev": 0.76, "unpaired_electrons": 2}], "unpaired_electrons_tried_in_either_method": [0, 2], "starts": {"HSE06": 2, "r²SCAN": 18}, "largest_force_ev_per_angstrom": 0.029, "relaxed_positions_of_atoms_that_moved_over_0.15_angstrom": {"O2": [3.71, 1.44, 2.65], "O10": [-0.8, 0.06, 4.83], "O27": [7.39, -0.56, 9.95], "O30": [7.23, 1.94, 3.68], "O38": [1.14, 1.16, 1.76], "O40": [6.35, 5.83, 4.9], "O56": [-0.93, 10.86, 7.59], "O57": [8.79, 0.34, 14.42], "O59": [1.63, 1.26, 4.37], "O60": [5.28, 12.86, 7.96], "O61": [3.52, 4.27, 13.5], "O64": [5.37, 3.63, 3.19], "O67": [1.15, 3.4, 14.43], "O74": [10.06, 2.93, 2.24], "O75": [5.07, 1.72, 4.99], "W88": [2.15, 2.17, 2.7], "W94": [6.4, 5.08, 3.28], "Mn108": [5.65, 1.64, 3.12]}}, {"charge": "−2", "unpaired_electrons": 3, "carriers": "on or beside the defect", "lowest_of_the_charges_tried_at_fermi_levels": "above 2.01 eV and below 2.17 eV", "formation_energy_in_r2scan_ev": 7.35, "correction_included_in_hse06_ev": 0.37, "bonds_of_the_added_Mn": "O at 1.81, O at 1.82, O at 1.85, O at 1.95, O at 1.95, O at 1.99 Å", "atoms_with_most_spin": [{"atom": "Mn108", "spin": 2.89}], "other_minima": [{"uncorrected_energy_over_this_in_hse06_ev": 0.34, "unpaired_electrons": 3}], "unpaired_electrons_tried_in_either_method": [1, 3], "starts": {"HSE06": 2, "r²SCAN": 18}, "largest_force_ev_per_angstrom": 0.056, "relaxed_positions_of_atoms_that_moved_over_0.15_angstrom": {"O2": [3.65, 1.25, 2.64], "O3": [6.11, 5.81, 2.02], "O6": [9.96, 3.58, 9.96], "O7": [5.23, 1.16, 10.21], "O9": [10.13, 9.09, 4.74], "O10": [-0.83, 0.08, 4.85], "O13": [1.29, 10.88, 5.82], "O16": [12.53, 8.08, 4.78], "O17": [2.96, 7.62, 2.36], "O18": [2.94, 11.49, 7.77], "O21": [6.65, 5.75, 7.74], "O22": [13.29, 10.67, 5.02], "O27": [7.28, -0.53, 9.92], "O29": [15.25, 9.02, 5.46], "O30": [7.03, 2.67, 3.61], "O31": [13.73, 7.3, 6.92], "O32": [3.2, 8.18, 13.92], "O33": [8.28, 4.65, 2.73], "O36": [11.84, 11.55, 2.48], "O38": [1.06, 1.14, 1.81], "O39": [5.89, 7.4, 15.03], "O40": [6.45, 5.41, 4.86], "O41": [5.29, 14.25, 3.27], "O42": [6.43, 4.41, 14.67], "O45": [1.01, 7.35, 4.22], "O47": [2.7, 6.05, 0.42], "O50": [3.91, 9.15, 8.71], "O51": [3.37, 0.01, 6.3], "O54": [0.61, 8.49, 13.88], "O56": [-0.93, 10.82, 7.62], "O57": [8.65, 0.32, 14.49], "O58": [4.55, 4.57, 6.28], "O60": [5.31, 12.73, 7.85], "O64": [4.98, 3.61, 3.01], "O66": [7.54, 4.68, 10.75], "O67": [1.15, 3.38, 14.44], "O71": [7.25, 6.26, 13.02], "O72": [12.8, 9.74, 7.4], "O74": [10.12, 2.81, 2.19], "O75": [4.98, 1.77, 5.0], "W84": [5.52, 6.17, 6.57], "W85": [8.1, 6.31, 11.37], "W87": [6.9, 0.93, 9.18], "W89": [13.09, 11.97, 3.71], "W90": [4.63, 11.2, 8.12], "W93": [13.55, 8.96, 5.88], "W94": [6.61, 4.54, 3.32], "W97": [2.61, 7.83, 4.25], "W102": [7.26, 5.87, 14.9], "W105": [8.95, 3.36, 11.3], "Mn108": [5.49, 1.83, 3.12]}}, {"charge": "−3", "unpaired_electrons": 4, "carriers": "on or beside the defect", "lowest_of_the_charges_tried_at_fermi_levels": "above 2.17 eV and below 3.42 eV", "formation_energy_in_r2scan_ev": 9.31, "correction_included_in_hse06_ev": 0.72, "bonds_of_the_added_Mn": "O at 1.84, O at 1.88, O at 1.91, O at 1.94, O at 2.15 Å", "atoms_with_most_spin": [{"atom": "Mn108", "spin": 3.72}], "unpaired_electrons_tried_in_either_method": [0, 2, 4], "starts": {"HSE06": 1, "r²SCAN": 22}, "largest_force_ev_per_angstrom": 0.047, "relaxed_positions_of_atoms_that_moved_over_0.15_angstrom": {"O2": [2.89, 0.93, 2.3], "O3": [6.52, 6.21, 2.14], "O5": [6.34, 10.32, 11.77], "O6": [9.96, 3.54, 9.92], "O9": [9.91, 8.98, 4.69], "O10": [-0.87, 0.09, 4.86], "O11": [9.1, 5.35, 15.0], "O12": [7.04, 7.37, 10.71], "O13": [1.16, 10.87, 5.79], "O16": [12.33, 8.12, 5.12], "O17": [3.19, 7.61, 2.37], "O18": [2.87, 11.68, 7.72], "O19": [9.4, 4.49, 7.26], "O21": [6.74, 5.96, 7.74], "O22": [13.26, 10.69, 4.94], "O28": [14.49, 12.05, 2.88], "O29": [15.13, 9.03, 5.42], "O30": [7.67, 3.84, 5.11], "O31": [13.75, 7.7, 7.29], "O32": [3.2, 8.15, 13.93], "O33": [8.49, 4.62, 2.7], "O38": [0.25, 2.01, 2.31], "O39": [5.96, 7.51, 14.99], "O40": [6.18, 6.11, 4.87], "O41": [4.95, 14.21, 3.28], "O42": [6.44, 4.62, 15.03], "O43": [10.82, 11.49, 5.06], "O45": [0.99, 7.09, 3.78], "O46": [2.33, 8.12, 6.0], "O47": [2.85, 6.01, 0.41], "O48": [1.76, 7.96, 11.5], "O54": [0.65, 8.51, 13.87], "O57": [8.69, 0.32, 14.51], "O58": [4.64, 4.74, 6.4], "O59": [1.58, 1.28, 4.5], "O62": [2.68, 3.58, 3.91], "O63": [4.03, 6.96, 7.5], "O64": [5.88, 3.65, 3.17], "O66": [7.55, 4.64, 10.77], "O67": [1.16, 3.37, 14.43], "O71": [7.29, 6.2, 13.09], "O74": [10.13, 2.74, 2.12], "O78": [3.41, 6.14, 4.61], "W82": [3.03, 4.47, 5.51], "W84": [5.59, 6.43, 6.61], "W85": [8.06, 6.27, 11.49], "W86": [1.94, 9.1, 12.85], "W88": [1.94, 2.27, 2.71], "W89": [13.0, 11.99, 3.68], "W92": [4.41, 1.46, 6.52], "W93": [13.48, 9.08, 6.01], "W94": [7.11, 4.79, 3.82], "W97": [2.51, 7.75, 4.16], "W101": [3.36, 7.71, 0.57], "W102": [7.4, 6.02, 15.18], "W105": [8.96, 3.36, 11.28], "W107": [9.28, 10.77, 4.93]}}, {"charge": "−4", "unpaired_electrons": 5, "carriers": "on or beside the defect", "lowest_of_the_charges_tried_at_fermi_levels": "above 3.42 eV", "formation_energy_in_r2scan_ev": 12.3, "correction_included_in_hse06_ev": 1.18, "bonds_of_the_added_Mn": "O at 2.04, O at 2.06, O at 2.12, O at 2.12, O at 2.13 Å", "atoms_with_most_spin": [{"atom": "Mn108", "spin": 4.6}], "unpaired_electrons_tried_in_either_method": [1, 3, 5], "starts": {"HSE06": 1, "r²SCAN": 21}, "largest_force_ev_per_angstrom": 0.04, "relaxed_positions_of_atoms_that_moved_over_0.15_angstrom": {"O2": [3.04, 0.98, 2.33], "O3": [6.61, 6.31, 2.17], "O5": [6.33, 10.33, 11.71], "O6": [9.88, 3.48, 9.9], "O8": [7.62, 2.19, 10.05], "O9": [9.92, 8.96, 4.72], "O10": [-0.8, 0.07, 4.91], "O11": [9.11, 5.35, 14.99], "O12": [7.06, 7.43, 10.76], "O13": [1.09, 10.85, 5.81], "O15": [6.05, 0.43, 13.81], "O16": [12.31, 8.07, 5.28], "O18": [2.86, 11.68, 7.68], "O19": [9.45, 4.56, 7.26], "O21": [6.73, 5.97, 7.85], "O28": [14.66, 11.69, 2.69], "O29": [15.15, 8.97, 5.47], "O30": [7.72, 3.86, 5.15], "O31": [13.77, 7.74, 7.42], "O32": [3.21, 8.15, 13.95], "O33": [8.43, 4.49, 2.64], "O37": [4.34, 11.27, 10.02], "O38": [0.39, 2.02, 2.21], "O39": [5.96, 7.51, 14.96], "O40": [6.29, 6.19, 4.98], "O41": [5.32, 14.0, 3.2], "O42": [6.43, 4.69, 15.13], "O43": [10.85, 11.42, 5.21], "O45": [1.08, 7.03, 3.65], "O46": [2.25, 8.06, 6.0], "O47": [2.81, 6.07, 0.52], "O48": [1.78, 7.95, 11.53], "O50": [3.8, 9.33, 8.43], "O51": [3.29, -0.02, 6.25], "O54": [0.65, 8.54, 13.89], "O56": [-1.1, 10.95, 7.74], "O57": [8.64, 0.23, 14.55], "O58": [4.69, 4.77, 6.41], "O59": [1.58, 1.34, 4.46], "O61": [3.66, 4.31, 13.42], "O62": [2.72, 3.62, 3.92], "O63": [4.02, 6.97, 7.5], "O64": [5.8, 3.84, 3.33], "O65": [5.77, 1.81, 1.09], "O66": [7.51, 4.68, 10.77], "O67": [1.31, 3.32, 14.26], "O71": [7.31, 6.19, 13.12], "O72": [12.89, 10.21, 7.39], "O74": [10.24, 2.77, 2.08], "O75": [5.08, 1.65, 5.04], "W82": [3.08, 4.51, 5.52], "W84": [5.62, 6.45, 6.68], "W85": [8.06, 6.29, 11.51], "W86": [1.95, 9.11, 12.87], "W88": [2.05, 2.31, 2.68], "W89": [13.2, 11.81, 3.54], "W93": [13.51, 9.05, 6.08], "W94": [7.14, 4.83, 3.86], "W96": [0.59, 11.34, 7.61], "W97": [2.55, 7.75, 4.15], "W100": [2.57, 8.2, 7.86], "W101": [3.38, 7.74, 0.59], "W102": [7.43, 6.05, 15.22], "W103": [0.79, 0.1, 5.46], "W105": [8.89, 3.37, 11.27], "W106": [2.6, 4.5, 14.73], "W107": [9.31, 10.77, 4.98], "Mn108": [5.97, 1.74, 3.12]}}]}